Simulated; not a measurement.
{"formula": "C15H18N2O2S", "space_group": "P-1", "property": "point defect", "of": {"defect": "S vacancy"}, "method": {"name": "r²SCAN+rVV10 supercell at one k-point, searched from several starting structures in PBEsol, corrected for its size, and set against HSE06's band edges", "program": "VASP 6.6.1, with our DFT code for the band edges and the permittivity, and pydefect 0.10.1 for the correction", "known_error": "Seven anion vacancies' levels were 0.6 eV from measured ones on average; formation energies were 0.5 eV off for Schottky and Frenkel pairs, nearly all in halides, and a like calculation of neutral oxygen vacancies was 0.8 eV off."}, "notes": ["Charges from +2 to −2 were calculated, in a supercell of 152 atoms whose images lie 8.7 Å apart. There, at one mean-value k-point, away from Γ, VASP relaxed 14 defect structures with PBEsol, and then, with r²SCAN+rVV10, the best at each charge that the defect held. A relaxation stops, often at its first step in the second functional, once it is predicted to gain under 4 meV more in the first or 8 meV in the second, and that gain is counted. One that runs out of steps may have up to 50 meV left. The size correction (after Kumagai and Oba) uses a static permittivity of 3.2 to 3.7 by axis.", "Only the nearest neighbours are listed, so longer bonds may be left out.", "The remaining notes are on the crystal's structure and ground state.", "In a crystal of molecules, the gap in r²SCAN+rVV10 was typically 35 to 45% narrower than by G₀W₀ in our tests."], "caution": "Some of these results are doubtful; see the notes after them.", "values": {"stable_charges": null, "transition_levels": null, "formation_energy_with_fermi_level_at_valence_band_top_eV": null, "formation_energy_with_fermi_level_in_mid_gap_eV": null}, "structure": {"cell": {"a": 7.909, "b": 7.891, "c": 11.789, "alpha": 86.65, "beta": 80.67, "gamma": 66.58}, "sites": [["C", "2i", 0.0457, 0.2266, 0.0033], ["C", "2i", 0.0592, 0.3771, 0.8206], ["C", "2i", 0.1328, 0.5776, 0.1768], ["C", "2i", 0.1504, 0.2792, 0.912], ["C", "2i", 0.1424, 0.7343, 0.9929], ["C", "2i", 0.1719, 0.9429, 0.3199], ["C", "2i", 0.2175, 0.1887, 0.5674], ["C", "2i", 0.2242, 0.9666, 0.4317], ["C", "2i", 0.2282, 0.6365, 0.084], ["C", "2i", 0.2451, 0.4647, 0.2663], ["C", "2i", 0.2509, 0.7889, 0.8921], ["C", "2i", 0.3229, 0.0396, 0.6331], ["C", "2i", 0.3234, 0.8221, 0.4966], ["C", "2i", 0.3517, 0.2295, 0.9217], ["C", "2i", 0.3714, 0.861, 0.5982], ["H", "2i", 0.0208, -0.0074, 0.3245], ["H", "2i", 0.1147, 0.152, 0.0742], ["H", "2i", 0.0883, 0.2473, 0.4234], ["H", "2i", 0.1723, 0.4987, 0.354], ["H", "2i", 0.1607, 0.907, 0.8477], ["H", "2i", 0.2368, 0.7983, 0.2948], ["H", "2i", 0.2174, 0.0242, 0.2531], ["H", "2i", 0.2797, 0.3178, 0.2527], ["H", "2i", 0.3172, 0.6748, 0.8302], ["H", "2i", 0.3642, 0.0694, 0.71], ["H", "2i", 0.3662, 0.682, 0.4672], ["H", "2i", 0.3754, 0.603, 0.0832], ["H", "2i", 0.3752, 0.4849, 0.2582], ["H", "2i", 0.3602, 0.8228, 0.9184], ["H", "2i", 0.3804, 0.1602, 1.0034], ["H", "2i", 0.3829, 0.3522, 0.9188], ["H", "2i", 0.4485, 0.1394, 0.8523], ["H", "2i", 0.4498, 0.7474, 0.6496], ["O", "2i", 0.0696, 0.653, 0.6915], ["O", "2i", 0.3694, 0.4019, 0.7136], ["N", "2i", 0.1531, 0.3699, 0.5864], ["N", "2i", 0.1719, 0.1418, 0.4698], ["S", "2i", 0.1762, 0.4552, 0.6992]], "relaxed_in": "r²SCAN+rVV10", "starting_structure": "a measured one from the Crystallography Open Database"}, "ground_state": {"method": "r²SCAN+rVV10", "program": "our DFT code", "energy_above_hull_meV_per_atom": 171, "magnetic_order": "none"}, "notes_on_the_results": {"notes": ["The band edges are HSE06's, by our DFT code, 3.9 eV apart. Aligned by the mean electrostatic potential, HSE06's valence-band top lies 0.37 eV below r²SCAN+rVV10's, and its conduction-band bottom 0.41 eV above r²SCAN+rVV10's, whose gap is 3.17 eV with the supercell's settings. Unless it is said below, a deep level stays put while those edges move, so its depth changes by that edge's shift.", "The defect's levels aren't settled, since at a charge of 0, −1 and −2 the whole cell rearranged.", "The study goes on without counting those runs of the defect, so none of the numbers below is settled. That leaves no calculated state at a charge of −1 and −2, though one there may be stable. It may lie far lower, so any formation energy below may be far too high, and any charge beyond those that were calculated is a guess. The perfect crystal itself may gain by the distortion that one of the defect's states sets off. As the Fermi level rises through the gap, the defect's charge goes from +1 to 0. (+1/0) lies 1.14 eV above the valence-band top and 2.81 eV below the conduction-band bottom.", "At a charge of 0, one O atom nearby moves 1.4 Å, and then has 1 N at 1.26 Å, while one other O atom moves 0.8 Å, and 4 atoms have between them formed 1 N–O bond of 1.26 Å and 1 C–O bond of 1.30 Å. At a charge of +1, with one unpaired electron and 70% of the atoms' spin on one O and three C, one O atom nearby moves 1.4 Å, and then has 1 N at 1.23 Å, while one other O atom moves 0.9 Å, and 4 atoms have between them formed 1 N–O bond of 1.23 Å and 1 C–O bond of 1.26 Å.", "Formation energy, not settled: 3.48 eV with the Fermi level in mid-gap (2.35 eV at the valence-band top and 3.48 eV at the conduction-band bottom), with a chemical potential, counted from the element at 0 K, of −0.09 eV for S, in equilibrium with elemental C, solid CH₄ from the Materials Project, solid (NH₄)₂S from OQMD and solid (NH₄)₂S₅ from the Materials Project. By these energies the crystal can't form from H₂, N₂ and O₂ at 1000 K and 1 bar (−0.71 eV for H, −1.03 eV for N and −1.10 eV for O), so, of the growths that its competing phases allow, the one that needs the least of those gases is taken, whether or not it is the best. These energies put the crystal 171 meV per atom above its competing phases of other formulas, so it is taken as level with them, which narrows the chemical potentials' range or fixes them.", "At a charge of +1 the defect can capture an electron from the conduction-band bottom, which frees 2.81 eV. Its luminescence isn't settled, since its levels aren't, so these numbers are only for information. The atoms then move, by 2.3 amu^½ Å in mass-weighted distance, and give 0.34 eV to phonons, so the emission peaks at 2.47 eV. Of that relaxation, 0.09 eV is the correction for the cell's size, mostly for the ions' polarisation beyond it. The motion and its forces are only those within the cell. By the forces that set off that motion, the phonons' mean energy is 105 meV, and so the Huang–Rhys factor is 3.2. That makes the band 0.44 eV wide at half its height in the cold, and 0.45 eV at 300 K. The two states' parabolas cross 4.5 eV up, which is the classical barrier to capture without light. Any error in HSE06's gap passes into these energies.", "At a charge of +2, 0, −1 and −2 at least one starting structure didn't settle, or rearranged the whole cell, and is left out.", "These further numbers aren't settled. States at a charge of −1 and −2 aren't counted, since the whole cell rearranged. If they are counted, then by r²SCAN+rVV10's own states, at +2, +1, 0, −1 and −2, (0/−1) lies 1.88 eV below the conduction-band bottom, and (−1/−2) lies 0.08 eV below the conduction-band bottom."]}, "run_times": {"this_property": ["Our DFT code, r²SCAN single point, 2 runs (76 atoms): 17 s (18 k-points) and 33 s (75 k-points) on 16 vCPUs (Intel Xeon).", "Our DFT code, r²SCAN single point with band energies, 3 runs (76 atoms): from 13 s (18 k-points, bands at 45 k-points) to 30 s (18 k-points, bands at 96 k-points) on 16 vCPUs, summing to 67 s.", "Our DFT code, HSE06 single point with band energies (76 atoms, 12 k-points, bands at 1 k-point): 4.8 min on 32 vCPUs (Intel Xeon).", "Our DFT code, r²SCAN DFPT Γ-point phonons, permittivity and Born charges with their ground state (76 atoms, 18 k-points, further k-points of its own for the field's response): 4.6 min on 16 vCPUs (AMD EPYC).", "pydefect, finite-size charge corrections, 21 runs: 2 to 4 s each on 4 vCPUs, summing to 56 s.", "Its runs, timed or not, include those on the perfect crystal, and any on an element, but not those behind its hull of competing phases."]}}